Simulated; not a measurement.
{"formula": "BiMoO4Br", "space_group": "C2/m", "property": "band gap", "method": {"name": "HSE06, without phonons or spin–orbit coupling, but for the values that name the coupling", "program": "dft", "known_error": "In our tests on 25 oxides of early transition metals to which it gave 2 to 4 eV, HSE06 missed the measured gap, mostly an edge of absorption, by 0.4 eV on average, and was usually too wide."}, "notes": ["The change that spin–orbit coupling makes to the gap is from HSE06 made self-consistent with it.", "Coordinates of k are in the reciprocal axes of the conventional cell."], "structure": {"cell": {"a": 10.688, "b": 7.427, "c": 7.182, "beta": 107.84}, "sites": [["Bi", "4i", 0.221, 0, 0.1466], ["Mo", "4i", 0.3649, 0, 0.7323], ["O", "4i", 0.307, 0, 0.4733], ["O", "4i", 0.4639, 0, 0.1924], ["O", "8j", 0.197, 0.3102, 0.1729], ["Br", "4i", 0.0085, 0, 0.7496]], "relaxed_in": "r²SCAN", "starting_structure": "a calculated one from the Alexandria database"}, "values": {"band_gap_eV": 3.67, "gap_type": "direct", "valence_top_at": "zone-boundary point k = (1, 0, 0)", "conduction_bottom_at": "zone-boundary point k = (1, 0, 0)", "least_direct_gap_eV": 3.67, "band_gap_with_spin_orbit_eV": 3.13, "least_direct_gap_with_spin_orbit_eV": 3.13}, "ground_state": {"method": "r²SCAN", "program": "dft", "energy_above_hull_meV_per_atom": 12, "band_gap_eV": 3.0, "band_gap_with_spin_orbit_eV": 2.53, "magnetic_order": "none"}, "run_times": {"this_property": ["HSE06 single point with band energies, 2 runs (14 atoms): 13 s (18 k-points, bands at 1 k-point) and 19 s (3×3×3 k-mesh, bands at 6 k-points) on 16 vCPUs (Intel Xeon).", "HSE06+SOC single point with band energies (14 atoms, 18 k-points, bands at 1 k-point): 1.9 min on 16 vCPUs (Intel Xeon).", "Together these used 38 vCPU-minutes."]}}